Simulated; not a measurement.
{"material": "amorphous SiO₂/largely crystalline HfO₂ with an oxide layer of 50% Pb and 50% Sr", "family": "dipole layers between amorphous silica and largely crystalline hafnia", "design": {"dopant": "Sr", "codopant": "Pb", "share": 50}, "added_cations_1e14_per_cm2": {"Pb": 3.63, "Sr": 3.63}, "method": "Learned potentials made this structure. NEP89 quenched the two films, and PET-MAD relaxed them, and then, with every mass set to 25 u, melted the middle of the stack at 5000 K, held it at 3200 K for 4.5 ps, cooled it to 1400 K in 9 ps and then to 100 K, and relaxed it. r²SCAN at 500 eV (PAW, Γ point, dipole correction) then relaxed it for up to 12 steps, towards 0.12 eV/Å. Atoms tagged 0 stayed where the potentials put them, and those tagged 2 moved as one body. The undoped stacks' and crystalline oxides' values were calculated beforehand in the DFT code, with the same PAW files. A threshold shift is the vacuum step of a blank, which is the same stack with a layer of HfO₂, less this stack's.", "check_against_measurements": "This method missed its check: for six elements, differences between mean shifts were 0.32 V off, where 0.25 was allowed and predicting no change gives 0.44. That supports a large change's direction, and not its size. The other quantities are unchecked. No measured shift was compared for Pb. Measured with Sr alone, in other stacks: the most negative of five caps of unknown dose (Kirsch et al., Applied Physics Letters, 2008), whose shifts were 0.25 to 0.6 V in size (Sivasubramani et al., VLSI Symposium 2007).", "limits": "There is no silicon channel, gate metal or fixed charge, and the layer was put at the interface by hand. The potentials have no explicit long-range electrostatics. PET-MAD's energies favour large dipoles more than r²SCAN's do, so it probably exaggerates differences between layers. The slab's free faces can set its gap. The melt's height is fixed by an assumed volume for each oxide, which the added thickness mostly repeats.", "note": "This is one small glass. Its step scatters from glass to glass by 0.6 to 1.2 V, depending on the layer, so only the mean of many is a prediction. A state's shares are as the DFT code divides it among the atoms, and another division would give other shares.", "zero_of_the_shifts": "The blank only adds HfO₂ to HfO₂, which should shift nothing, yet its vacuum step lies 0.26 ± 0.05 V from that of the stack with no layer, for an unknown cause. So the zero of these shifts is unsure by about that much, and those from the blank were mostly more negative than the measured ones.", "threshold_shift_of_all_cells_V": {"mean": -1.064, "standard_error": 0.081, "cells": 126, "mean_from_the_stack_with_no_layer": -0.791}, "r2SCAN": {"vacuum_step_hafnia_less_silica_eV": -0.47, "slab_gap_eV": 2.964, "highest_filled_state_shares": {"Si": 0.01, "O": 0.7, "Hf": 0.02, "Pb": 0.26, "Sr": 0.01}, "lowest_empty_state_shares": {"Si": 0.01, "O": 0.42, "Hf": 0.08, "Pb": 0.49, "Sr": 0.01}, "threshold_shift_V": -1.383, "largest_force_left_eV_per_angstrom": 0.219, "dopants": {"Pb": {"effective_coordination_number": 3.6, "oxygen_bond_angstrom": 2.329, "share_of_its_oxygens_on_Si": 0.31, "share_of_its_oxygens_on_Hf": 0.69}, "Sr": {"effective_coordination_number": 5.0, "oxygen_bond_angstrom": 2.551, "share_of_its_oxygens_on_Si": 0.65, "share_of_its_oxygens_on_Hf": 0.35}}, "Si_O_Si_bridges": 44, "oxygens_on_one_Si": 8, "O_O_bonds": 0}, "structure_from_the_learned_potentials": {"cell_angstrom": [10.5, 10.5, 29.0], "elements": "Si Si Si O O O O O Si O O O O O O O O O Si O Si O O O Si O O O O O Si O Si O O Si Si O Si Si Si O O O Si O O O Si O O Si O Si Si O O O O O O O O Si O O O Si Si O Si Si Hf O O Hf Hf O Hf O O O O O O Hf O Hf O Hf Hf O O Hf Hf O O O O Hf O O Hf O O O O Hf Hf Hf O Hf O O O O O Hf O O O O O Hf O Hf Hf O Hf O O O Hf O Hf O O O O O Hf O O O Pb O O Sr Pb Pb Pb O O O Sr Sr Sr O O O", "tags": "1010001100100101101101001010101101011000111101100110110100011001010110001221222122211212222212121222111211211122111121211121212211112222212111211111111111111111", "positions_angstrom": [[5.232, 8.322, 11.419], [5.356, 6.507, 5.799], [5.571, 1.552, 9.085], [4.18, 5.397, 5.638], [1.628, 4.806, 5.567], [1.114, 8.47, 7.733], [4.876, 2.362, 10.317], [9.086, 3.347, 11.729], [8.049, 5.33, 6.011], [6.78, 2.412, 8.464], [9.066, 1.334, 9.812], [6.089, 2.103, 5.947], [2.906, 4.525, 7.862], [6.706, 4.089, 11.198], [0.042, 10.028, 5.935], [7.242, 3.119, 13.675], [6.045, 7.225, 12.298], [6.75, 5.894, 5.206], [3.223, 5.512, 9.114], [5.32, 9.824, 11.89], [1.043, 8.726, 6.141], [5.468, 8.013, 9.767], [2.514, 9.02, 5.582], [9.442, 9.755, 8.267], [0.102, 1.774, 9.439], [4.476, 9.098, 7.485], [3.709, 7.753, 11.717], [7.927, 3.803, 6.519], [2.39, 10.057, 12.005], [8.487, 1.21, 6.716], [9.812, 4.221, 10.598], [1.19, 1.308, 10.536], [0.017, 8.71, 8.891], [10.438, 5.388, 11.51], [3.513, 2.834, 5.925], [1.286, 0.779, 12.082], [9.756, 9.339, 11.726], [0.571, 7.324, 5.481], [4.574, 1.642, 6.298], [4.758, 7.742, 8.319], [7.553, 3.023, 12.13], [9.456, 8.153, 12.704], [6.456, 0.267, 9.538], [7.236, 1.5, 11.666], [0.358, 5.767, 5.92], [0.211, 3.386, 9.585], [0.27, 9.3, 10.369], [5.62, 6.753, 7.382], [9.351, 6.058, 8.445], [2.127, 5.458, 10.286], [8.808, 5.038, 9.586], [4.083, 9.208, 5.904], [4.612, 4.994, 9.825], [1.472, 5.932, 11.705], [9.804, 0.37, 7.138], [9.668, 7.375, 9.281], [4.896, 7.964, 5.18], [0.142, 5.61, 7.54], [4.504, 1.344, 7.903], [8.29, 9.621, 11.004], [2.098, 5.455, 13.086], [0.369, 1.413, 7.843], [4.37, 0.25, 5.481], [5.077, 3.911, 10.951], [9.456, 5.36, 5.184], [1.298, 7.538, 11.723], [3.315, 7.041, 8.486], [2.431, 8.481, 12.4], [7.773, 0.54, 10.458], [8.207, 6.273, 7.331], [3.06, 4.377, 6.239], [7.349, 2.369, 6.928], [6.431, 7.554, 18.597], [9.949, 5.119, 23.764], [6.452, 7.926, 23.819], [8.168, 10.163, 19.695], [1.202, 9.077, 23.388], [9.951, 10.369, 23.765], [8.2, 3.826, 23.393], [2.921, 3.699, 19.843], [1.201, 7.607, 21.998], [1.199, 5.083, 21.806], [2.95, 5.119, 23.759], [1.5, 8.712, 18.046], [6.801, 2.088, 16.361], [2.951, 1.243, 22.289], [1.212, 0.768, 18.165], [8.203, 9.076, 23.392], [6.448, 2.676, 23.82], [6.45, 1.24, 22.295], [1.2, 3.827, 23.387], [8.198, 2.356, 22.006], [8.218, 6.373, 18.133], [2.952, 6.493, 22.29], [8.253, 5.096, 19.729], [4.709, 10.332, 21.807], [6.446, 8.931, 20.062], [2.952, 7.929, 23.815], [4.706, 5.083, 21.808], [4.701, 3.827, 23.39], [9.702, 3.742, 19.403], [2.953, 6.89, 16.26], [1.315, 9.97, 19.742], [8.201, 7.606, 22.003], [10.07, 8.627, 16.32], [0.958, 6.224, 18.082], [8.2, 5.08, 21.809], [3.077, 7.345, 18.208], [9.965, 7.693, 18.083], [2.959, 2.205, 18.324], [4.703, 7.607, 22.001], [9.948, 1.241, 22.292], [2.926, 0.954, 20.108], [1.237, 3.388, 18.051], [4.645, 0.827, 18.17], [6.475, 6.238, 20.195], [8.2, 10.331, 21.81], [6.24, 2.091, 18.275], [6.45, 5.117, 23.767], [7.892, 8.938, 17.977], [1.877, 1.784, 13.168], [3.012, 8.871, 19.988], [1.199, 10.332, 21.805], [10.139, 2.069, 18.342], [9.954, 7.928, 23.816], [4.66, 10.014, 19.714], [4.704, 9.077, 23.39], [1.198, 2.356, 21.998], [1.163, 4.878, 19.569], [6.706, 3.772, 19.387], [10.002, 0.975, 20.154], [9.974, 6.202, 20.203], [6.452, 6.49, 22.293], [4.701, 2.358, 22.0], [9.95, 6.492, 22.291], [6.451, 10.367, 23.768], [2.952, 10.37, 23.758], [10.328, 0.167, 12.507], [2.949, 2.679, 23.813], [4.896, 6.134, 18.174], [4.697, 4.766, 19.605], [6.43, 0.976, 20.114], [9.951, 2.678, 23.817], [9.94, 8.978, 19.639], [8.128, 3.607, 15.636], [4.751, 8.634, 18.097], [4.408, 3.887, 12.38], [4.448, 1.307, 12.769], [1.108, 6.755, 15.055], [1.666, 9.989, 16.133], [1.349, 3.02, 15.143], [2.931, 6.165, 19.962], [4.63, 3.369, 18.073], [2.75, 1.862, 16.258], [8.088, 6.775, 11.424], [4.327, 6.077, 13.686], [8.364, 10.444, 16.064], [8.249, 1.128, 18.273], [2.432, 8.306, 13.992], [9.861, 1.993, 16.25]]}, "structure_after_r2SCAN": {"cell_angstrom": [10.5, 10.5, 29.0], "elements": "Si Si Si O O O O O Si O O O O O O O O O Si O Si O O O Si O O O O O Si O Si O O Si Si O Si Si Si O O O Si O O O Si O O Si O Si Si O O O O O O O O Si O O O Si Si O Si Si Hf O O Hf Hf O Hf O O O O O O Hf O Hf O Hf Hf O O Hf Hf O O O O Hf O O Hf O O O O Hf Hf Hf O Hf O O O O O Hf O O O O O Hf O Hf Hf O Hf O O O Hf O Hf O O O O O Hf O O O Pb O O Sr Pb Pb Pb O O O Sr Sr Sr O O O", "tags": "1010001100100101101101001010101101011000111101100110110100011001010110001221222122211212222212121222111211211122111121211121212211112222212111211111111111111111", "positions_angstrom": [[5.309, 8.299, 11.378], [5.356, 6.507, 5.799], [5.576, 1.535, 9.084], [4.18, 5.397, 5.638], [1.628, 4.806, 5.567], [1.114, 8.47, 7.733], [4.826, 2.322, 10.265], [9.072, 3.333, 11.684], [8.049, 5.33, 6.011], [6.78, 2.412, 8.464], [9.108, 1.348, 9.849], [6.089, 2.103, 5.947], [2.906, 4.525, 7.862], [6.688, 4.068, 11.001], [0.042, 10.028, 5.935], [7.283, 3.588, 13.564], [6.203, 7.223, 12.2], [6.75, 5.894, 5.206], [3.188, 5.516, 9.1], [5.334, 9.763, 11.97], [1.043, 8.726, 6.141], [5.519, 8.058, 9.715], [2.514, 9.02, 5.582], [9.442, 9.755, 8.267], [0.152, 1.745, 9.434], [4.476, 9.098, 7.485], [3.797, 7.636, 11.551], [7.927, 3.803, 6.519], [2.408, 9.872, 12.018], [8.487, 1.21, 6.716], [9.863, 4.197, 10.612], [1.349, 1.135, 10.319], [0.017, 8.71, 8.891], [10.48, 5.316, 11.604], [3.513, 2.834, 5.925], [1.516, 0.728, 11.892], [9.84, 9.495, 11.755], [0.571, 7.324, 5.481], [4.574, 1.642, 6.298], [4.758, 7.742, 8.319], [7.514, 3.149, 12.065], [9.537, 8.451, 12.905], [6.498, 0.298, 9.6], [7.251, 1.559, 11.771], [0.358, 5.767, 5.92], [0.306, 3.34, 9.663], [0.282, 9.237, 10.392], [5.62, 6.753, 7.382], [9.351, 6.058, 8.445], [1.938, 5.517, 10.092], [8.884, 5.033, 9.602], [4.083, 9.208, 5.904], [4.472, 4.97, 9.943], [1.531, 5.854, 11.615], [9.804, 0.37, 7.138], [9.655, 7.383, 9.272], [4.896, 7.964, 5.18], [0.142, 5.61, 7.54], [4.504, 1.344, 7.903], [8.342, 9.711, 11.096], [2.38, 5.264, 12.805], [0.369, 1.413, 7.843], [4.37, 0.25, 5.481], [5.052, 3.808, 10.939], [9.456, 5.36, 5.184], [1.315, 7.443, 11.807], [3.315, 7.041, 8.486], [2.576, 8.31, 12.36], [7.793, 0.612, 10.534], [8.207, 6.273, 7.331], [3.06, 4.377, 6.239], [7.349, 2.369, 6.928], [6.914, 6.971, 17.976], [10.438, 4.496, 23.101], [6.942, 7.303, 23.156], [8.645, 9.582, 19.035], [1.692, 8.454, 22.725], [10.44, 9.746, 23.102], [8.689, 3.203, 22.73], [3.426, 3.109, 19.172], [1.69, 6.984, 21.334], [1.688, 4.46, 21.143], [3.439, 4.496, 23.096], [2.041, 8.198, 17.306], [7.205, 1.44, 15.63], [3.44, 0.62, 21.626], [1.718, 0.266, 17.561], [8.692, 8.453, 22.729], [6.937, 2.053, 23.157], [6.939, 0.617, 21.632], [1.689, 3.204, 22.724], [8.688, 1.732, 21.343], [8.692, 5.775, 17.487], [3.441, 5.87, 21.626], [8.737, 4.481, 19.085], [5.198, 9.709, 21.144], [6.922, 8.325, 19.439], [3.441, 7.306, 23.152], [5.195, 4.46, 21.145], [5.19, 3.204, 22.727], [10.212, 3.159, 18.798], [3.445, 6.102, 15.715], [1.828, 9.392, 19.067], [8.691, 6.983, 21.34], [10.463, 8.042, 15.782], [1.434, 5.681, 17.479], [8.689, 4.457, 21.146], [3.562, 6.778, 17.596], [10.379, 7.091, 17.526], [3.462, 1.644, 17.652], [5.192, 6.984, 21.338], [10.438, 0.618, 21.629], [3.443, 0.34, 19.455], [1.714, 2.838, 17.412], [5.112, 0.228, 17.483], [6.96, 5.608, 19.54], [8.689, 9.708, 21.147], [6.72, 1.454, 17.593], [6.939, 4.494, 23.103], [8.364, 8.343, 17.362], [2.226, 1.797, 12.804], [3.491, 8.26, 19.334], [1.688, 9.709, 21.142], [10.604, 1.491, 17.728], [10.443, 7.305, 23.152], [5.138, 9.423, 19.054], [5.194, 8.454, 22.727], [1.688, 1.733, 21.335], [1.657, 4.29, 18.93], [7.248, 3.152, 18.66], [10.455, 0.371, 19.498], [10.441, 5.632, 19.535], [6.941, 5.867, 21.63], [5.19, 1.734, 21.337], [10.439, 5.869, 21.628], [6.94, 9.744, 23.105], [3.441, 9.746, 23.095], [10.487, 0.351, 12.398], [3.438, 2.056, 23.15], [5.402, 5.549, 17.533], [5.213, 4.17, 18.939], [6.897, 0.367, 19.434], [10.44, 2.055, 23.154], [10.446, 8.408, 19.007], [8.509, 3.153, 15.354], [5.243, 8.044, 17.446], [4.598, 3.681, 12.444], [4.674, 1.255, 13.228], [1.447, 6.122, 14.814], [1.779, 9.549, 15.43], [1.704, 2.764, 14.83], [3.429, 5.569, 19.308], [5.156, 2.782, 17.421], [3.33, 1.518, 15.564], [8.34, 6.828, 11.61], [4.639, 5.848, 13.584], [8.806, 9.813, 15.267], [8.717, 0.542, 17.601], [2.741, 8.013, 13.933], [10.33, 1.458, 15.668]]}, "run_times": ["melt and quench of 2 cells with the learned potential PET-MAD, 64 runs (160 atoms): 3,573 to 6,079 s each on 4 vCPUs (AMD EPYC, Intel Xeon).", "r²SCAN relaxation, 128 runs (160 atoms): 104 to 586 s each on 16 vCPUs (AMD EPYC, Intel Xeon).", "HSE06 single point, 4 runs (160 atoms): 405 to 635 s each on 16 vCPUs (AMD EPYC)."]}